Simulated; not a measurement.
{"formula": "GeSi", "space_group": "F-43m", "property": "point defect", "of": {"defect": "interstitial Al"}, "method": {"name": "HSE06 supercell at one k-point, with the atoms relaxed from where r²SCAN left them after a search in PBEsol, and corrected for its size, with r²SCAN's changes of energy in a larger supercell of 128 atoms", "program": "VASP 6.6.1, with our DFT code for the band gap and the permittivities, our DFT code for the step to the valence-band top, and pydefect 0.10.1 for the correction", "known_error": "This sort of defect wasn't checked systematically, but donors' levels deeper than 0.1 eV were 0.3 eV from measured ones on average, and anion vacancies' 0.5 eV; those tests had no larger supercell and no relaxation in the hybrid. This method failed a later check on impurities of many sorts, though it would have passed without the cases in Ge. It missed 11 of 52 measured levels, and we allowed at most a fifth. With each missed one put at a band edge, it was off by 17% of the gap on average, and a guess of mid-gap by 24%. That leaves out 54 more, which it hadn't settled or hadn't been run for. Of the 33 in hosts other than Ge it missed 2, and was off by 9%, against that guess's 24%. Any check of this hybrid's levels against measurement, here or in the notes, used r²SCAN's step from the supercell's highest filled level to the valence-band top. None was repeated with the hybrid's own step, which is used here. That step is calculated in our DFT code, and is taken to be the same in VASP."}, "notes": ["Each charge's spin was chosen at a k-point that splits degenerate levels, and in PBEsol unless another came close there, so a higher one may be the true one. Only its likeliest places were calculated, so a lower one may have been missed. Only the nearest neighbours are listed, so longer bonds may be left out.", "A shallow level's depth isn't the hybrid's own, since the model takes its mass and permittivity from the study in r²SCAN."], "caution": "Some of these results are doubtful; see the notes after them.", "values": {"host_band_gap_eV": 1.1, "stable_charges": [1, 0], "further_charges_may_be_stable": true, "transition_levels": [{"charges": "+1/0", "above_valence_band_eV": 1.08, "below_conduction_band_eV": 0.02, "kind": "shallow donor"}]}, "structure": {"cell": {"a": 5.545}, "sites": [["Ge", "4a", 0, 0, 0], ["Si", "4c", 0.25, 0.25, 0.25]], "relaxed_in": "r²SCAN", "starting_structure": "a calculated one from the Materials Project"}, "ground_state": {"method": "r²SCAN", "program": "our DFT code", "energy_above_hull_meV_per_atom": 13, "magnetic_order": "none"}, "notes_on_the_results": {"notes": ["Charges from +3 to −1 were calculated, in a supercell of 54 atoms whose images lie 11.8 Å apart. There, at one mean-value k-point, away from Γ, VASP relaxed 13 defect structures with PBEsol, and then, with r²SCAN, the best at each charge that the defect held. A relaxation stops, often at its first step in the second functional, once it is predicted to gain under 4 meV more in the first or 8 meV in the second, and that gain is counted. One that runs out of steps may have up to 50 meV left. The size correction (after Kumagai and Oba) uses a static permittivity of 13.0.", "VASP then relaxed the perfect cell and five of the defect's structures in HSE06, on the same lattice. The perfect cell's atoms hardly moved. The valence-band top is the perfect cell's highest level, moved by HSE06's own step from its k-point to the true top, and the gap of 1.1 eV is HSE06's by our DFT code. The step from the perfect cell's highest filled level to the valence-band top is 0.26 eV, by two HSE06 runs in our DFT code on r²SCAN's structures: the perfect supercell at its one k-point, and the crystal's own cell on a k-mesh. Having only one k-point shifts that level, usually downwards through the exact exchange, and counting the step from it cancels that error.", "A carrier is widely spread in the hybrid. In so small a cell its exchange with itself and the size correction then make its level too deep, so that isn't settled.", "A charge of +2 isn't counted, since its last carriers are probably the band's own, which only so small a cell holds near the defect.", "With r²SCAN, VASP also relaxed the states that are stable or nearly so in a larger supercell, of 128 atoms whose images lie 15.7 Å apart, and corrected them likewise. That changed their energies by −0.01 eV at +2, +0.01 eV at +1 and 0.00 eV at 0. HSE06 wasn't run in that cell, and its energies at those charges are given the same changes.", "As the Fermi level rises through the gap, the defect's charge seems to go from +2 to +1, then 0. (+2/+1) isn't settled, and came out 0.03 eV above the valence-band top and 1.07 eV below the conduction-band bottom. (+1/0) is shallow: no deeper state of its electron was found, and a hydrogen-like model with a calculated band mass of 0.29 free-electron masses binds it by roughly 0.023 eV. No negative state was found to be stable in the gap (though the crossing (+1/−1) lies only 0.21 eV inside the conduction band).", "Counting from the valence-band top, the study from r²SCAN's energies, in the same gap, has (+1/0) shallow, about 0.023 eV from the conduction-band bottom by a hydrogen-like model.", "At a charge of +2, with one unpaired electron and 33% of the atoms' spin on one Al, it has 4 Si at 2.49 to 2.52 Å and 6 Ge at 2.81 to 2.85 Å. At a charge of +1, it has 4 Si at 2.50 Å and 6 Ge at 2.82 Å.", "The defect's own relaxation in HSE06 gained 0.02 eV at +3, 0.01 eV at +2, 0.00 eV at +1, 0.00 eV at 0 and 0.00 eV at −1. At a charge of +2 a carrier has a wide orbital, which in so small a cell gains up to 0.11 eV too much by exchange with itself, so it may be bound that much less.", "That near the valence-band top, and at so high a charge, (+2/+1) may not lie in the gap at all, given the error of the correction for the cell's size.", "Another form of this crystal is 5 meV per atom lower, so this one may be unstable to a distortion that this supercell can't hold.", "The functionals r²SCAN and HSE06 agree that this defect can turn positive (a donor level), and that it is stable at a charge of +1 and 0. A level counts here however deep it is, and needn't dope the crystal. Further charges may be stable in HSE06. The one level that can be compared is (+1/0): r²SCAN and HSE06 make it shallow by the same hydrogen-like model, and differ by 1% of the gap. These results aren't independent: the hybrid starts from r²SCAN's structures and spins and tries no other charge, and r²SCAN takes HSE06's band edges. The defect wasn't calculated in DD-RSH-CAM.", "The remaining notes are on the crystal's structure and ground state.", "At its size, the gap in r²SCAN is typically 20 to 40% too narrow, by our tests, and can be under half the real one."]}, "run_times": {"this_property": ["Our DFT code, r²SCAN single point (2 atoms, 6×6×6 k-mesh): 2 s on 4 vCPUs (AMD EPYC 9R05).", "Our DFT code, HSE06 single point with band energies (2 atoms, 7×7×7 k-mesh, bands at 3 k-points): 6 s on 16 vCPUs (AMD EPYC).", "Our DFT code, r²SCAN single point with band energies (2 atoms, 432 k-points, bands at 4 k-points): 3 s on 4 vCPUs (Intel Xeon 6975P-C).", "Our DFT code, r²SCAN DFPT Γ-point phonons, permittivity and Born charges with their ground state (2 atoms, 7×7×7 k-mesh, 10×10×10 k-mesh for the density and further k-points of its own for the field's response): 12 s on 4 vCPUs (Intel Xeon 6975P-C).", "pydefect, finite-size charge corrections, 22 runs: 2 to 4 s each on 4 vCPUs (AMD EPYC), summing to 46 s.", "Our DFT code, HSE06 single point of the perfect supercell for the step to the valence-band top (54 atoms, 1 k-point): 18 s on 16 vCPUs (Intel Xeon).", "Our DFT code, HSE06 single point with band edges for the step to the valence-band top (2 atoms, 576 k-points): 9 s on 16 vCPUs (Intel Xeon).", "Its runs, timed or not, include those on the perfect crystal, and the semilocal search for the defect's structures."]}}